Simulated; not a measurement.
{"material": "amorphous Si₆₂C₃₈ at 2.555 g/cm³", "family": "covalent amorphous films", "design": {"base": "C", "second": "Si", "second_percent": 62, "third": null, "third_percent": 0, "fourth": null, "fourth_percent": 0, "packing": 102}, "nominal_atomic_percent": {"C": 38.0, "Si": 62.0}, "method": "One cell of this glass, which learned potentials quenched from the melt and DFT then relaxed. One cell's values scatter about the glass's. Springs hindered gas molecules from forming while it was hot, and where there is Si they also hinder any O from bonding to C or H. The density is an input. So fast a quench leaves far more dangling bonds than a real film has, and the composition may really crystallise or unmix. VASP then calculated the cells in r²SCAN+rVV10 at one k-point, without spin. A cell counts as relaxed if no force is over 0.15 eV/Å. A learned potential proposes how the ions follow a strain or a field, and directions in which it slides are pinned. That can leave one cell's modulus a fifth too high. The moduli are Voigt's averages, an upper bound. Neighbours are counted within 0.4 Å of the sum of their covalent radii but not across four-membered rings, and their means are over the atoms other than hydrogen. The mean bond length averages each kind of bond's median, and leaves out bonds to hydrogen. The formation energy is from the elements' crystals and molecules, whose runs had their own cutoff and k-meshes, with no correction. The electrons' responses are plain r²SCAN's. The spectrum is of independent electrons on a finer mesh, with the empty bands raised by HSE06's shift. The index is at 633 nm, from ε∞ in a finite field, with that spectrum's dispersion. A defect's absorption can pull a cell's index below √ε∞.", "check_against_measurements": {"summary": "Against measurements on deposited films, at their measured densities, this method's mean error, and its root-mean-square error in a change, were: Young's modulus 15% high and 31% (9 cases, and 4 with no value); index 31% high and 76% (10 cases, and 7 with no value); dielectric constant κ 4% low and 23% (13 cases, and 1 with no value). Over amorphous materials of all sorts, they were 1% high and 2% for 50 bond lengths, and 1% high and 13% for 53 coordination numbers. The index did no better than predicting no change. No formation energy or thermal conductivity was compared.", "properties": {"Young's modulus": {"bar": "missed, with an error in a change of 31%, against a bar of 22% and 143% for predicting no change", "least_change_taken_as_resolved": "37%"}, "dielectric constant κ": {"bar": "missed, with an error in a change of 23%, against a bar of 15% and 40% for predicting no change", "least_change_taken_as_resolved": "27%"}, "mean bond length": {"bar": "missed, with an error in a change of 2.7% among films, against a bar of 2% and 22% for predicting no change", "least_change_taken_as_resolved": "4%"}, "mean coordination number": {"bar": "missed, with an error in a change of 13% (15% among films), against a bar of 10% and 69% for predicting no change", "least_change_taken_as_resolved": "17%"}}, "failed": {"refractive index": "an error in a change of 76%, against a bar of 3.5% and 18% for predicting no change"}}, "doubts": ["Its gap in r²SCAN is under 0.25 eV on the spectrum's finer mesh, and defect levels often inflate such a cell's ε∞, which here is 11.4."], "atoms_in_the_cell": {"C": 38, "Si": 62}, "density_g_per_cm3": 2.555, "youngs_modulus_gpa": 205.902, "mean_coordination": 3.9, "mean_bond_length_angstrom": 2.041, "formation_energy_ev_per_atom": 0.249, "pressure_gpa": -8.761, "static_dielectric_constant": 16.012, "refractive_index": 3.35, "bulk_modulus_gpa": 98.129, "shear_modulus_gpa": 89.5, "electronic_dielectric_constant": 11.36, "hse06_gap_between_levels_at_gamma_ev": 0.844, "failures": [], "structure_from_the_learned_potential": {"cubic_cell_side_angstrom": 11.262, "positions_angstrom": {"C": [[8.414, 6.561, 7.575], [4.334, 0.64, 1.092], [5.823, 7.36, 1.554], [9.529, 3.676, 6.962], [4.289, 9.092, 7.733], [8.694, 8.517, 0.76], [5.424, 6.603, 7.598], [3.173, 5.62, 1.472], [6.935, 6.592, 10.418], [6.572, 6.112, 4.631], [8.389, 5.818, 1.978], [4.08, 7.443, 10.247], [7.828, 8.365, 3.847], [0.842, 8.277, 5.25], [9.895, 5.865, 4.69], [2.934, 10.255, 10.177], [0.055, 5.848, 7.62], [1.031, 8.172, 8.614], [0.214, 9.579, 11.201], [3.823, 1.14, 7.904], [6.465, 2.284, 6.779], [9.916, 5.948, 10.455], [7.584, 3.981, 9.199], [6.329, 1.686, 10.038], [2.979, 8.738, 1.632], [5.994, 4.187, 0.807], [1.842, 5.7, 4.384], [6.015, 9.753, 10.453], [4.466, 4.521, 9.899], [0.859, 11.253, 8.625], [1.343, 6.773, 10.796], [4.178, 1.465, 4.195], [1.009, 3.593, 9.548], [0.122, 6.949, 1.975], [11.098, 0.495, 7.887], [8.912, 9.825, 9.044], [6.301, 11.043, 7.653], [1.294, 2.899, 6.443]], "Si": [[6.403, 3.324, 2.412], [3.169, 2.214, 0.994], [9.519, 2.329, 5.576], [5.929, 0.253, 0.018], [6.014, 7.729, 3.451], [11.1, 4.339, 10.875], [3.284, 5.044, 3.282], [0.21, 7.756, 7.01], [8.214, 2.206, 9.752], [7.631, 0.599, 6.49], [9.741, 5.555, 6.648], [8.294, 5.77, 9.422], [9.481, 0.647, 1.279], [6.036, 8.416, 7.317], [5.335, 1.188, 2.676], [10.158, 4.025, 4.054], [1.468, 1.946, 10.606], [4.981, 2.75, 5.564], [0.75, 11.114, 0.909], [1.114, 8.175, 0.88], [0.232, 6.767, 3.952], [3.046, 10.501, 0.812], [2.524, 7.366, 5.109], [6.865, 8.266, 0.146], [4.473, 10.766, 6.974], [3.487, 10.924, 4.739], [3.123, 2.797, 7.103], [8.278, 6.482, 3.828], [5.302, 6.255, 9.493], [0.036, 6.713, 9.424], [2.83, 2.621, 3.322], [9.27, 0.309, 8.289], [0.186, 3.898, 7.737], [7.309, 0.069, 1.971], [5.685, 1.387, 8.277], [1.168, 9.703, 9.626], [3.692, 7.359, 7.206], [0.236, 1.25, 6.225], [5.461, 4.638, 4.161], [9.604, 9.79, 10.94], [6.074, 3.546, 10.264], [2.836, 4.391, 8.922], [6.785, 5.858, 0.932], [3.747, 8.797, 3.529], [8.614, 9.401, 2.481], [7.027, 9.801, 8.87], [2.594, 0.536, 9.14], [1.259, 3.827, 4.726], [4.342, 9.18, 9.656], [4.14, 4.307, 0.495], [0.961, 10.381, 4.86], [6.823, 5.901, 6.589], [9.125, 8.412, 7.435], [9.533, 2.763, 0.368], [10.742, 10.672, 2.913], [9.639, 6.811, 0.967], [8.706, 3.954, 2.202], [4.012, 7.308, 0.912], [7.577, 3.731, 7.319], [1.285, 5.643, 0.998], [2.512, 6.9, 9.323], [7.667, 9.288, 5.606]]}}, "structure_relaxed_by_dft": {"cubic_cell_side_angstrom": 11.262, "positions_angstrom": {"C": [[8.418, 6.576, 7.585], [4.35, 0.659, 1.095], [5.813, 7.358, 1.568], [9.527, 3.672, 6.97], [4.295, 9.077, 7.745], [8.687, 8.503, 0.761], [5.423, 6.598, 7.61], [3.156, 5.62, 1.467], [6.934, 6.592, 10.419], [6.576, 6.109, 4.644], [8.378, 5.81, 1.983], [4.089, 7.459, 10.269], [7.854, 8.361, 3.866], [0.826, 8.281, 5.236], [9.896, 5.844, 4.691], [2.947, 10.264, 10.162], [0.049, 5.845, 7.628], [1.109, 8.152, 8.607], [0.224, 9.565, 11.198], [3.812, 1.162, 7.892], [6.442, 2.314, 6.783], [9.903, 5.941, 10.461], [7.586, 3.973, 9.194], [6.342, 1.683, 10.037], [2.963, 8.747, 1.629], [5.987, 4.19, 0.804], [1.833, 5.698, 4.365], [6.017, 9.759, 10.465], [4.453, 4.537, 9.898], [0.862, 11.23, 8.59], [1.324, 6.742, 10.793], [4.187, 1.46, 4.201], [1.02, 3.622, 9.543], [0.11, 6.943, 1.973], [11.092, 0.527, 7.885], [8.91, 9.848, 9.06], [6.269, 11.036, 7.626], [1.283, 2.915, 6.422]], "Si": [[6.41, 3.322, 2.412], [3.172, 2.218, 0.97], [9.475, 2.304, 5.562], [5.944, 0.258, 0.025], [6.013, 7.731, 3.469], [11.094, 4.328, 10.888], [3.297, 5.035, 3.271], [0.238, 7.763, 7.015], [8.222, 2.197, 9.743], [7.627, 0.636, 6.478], [9.735, 5.553, 6.645], [8.291, 5.76, 9.42], [9.452, 0.657, 1.347], [6.091, 8.409, 7.346], [5.348, 1.186, 2.69], [10.167, 3.987, 4.054], [1.474, 1.947, 10.602], [4.974, 2.76, 5.568], [0.786, 11.114, 0.906], [1.102, 8.174, 0.89], [0.211, 6.759, 3.938], [3.068, 10.517, 0.795], [2.504, 7.355, 5.098], [6.862, 8.257, 0.149], [4.447, 10.765, 6.971], [3.478, 10.924, 4.737], [3.108, 2.81, 7.078], [8.287, 6.473, 3.829], [5.301, 6.268, 9.512], [0.02, 6.69, 9.416], [2.825, 2.624, 3.319], [9.257, 0.35, 8.286], [0.155, 3.879, 7.723], [7.294, 0.053, 1.988], [5.674, 1.392, 8.268], [1.178, 9.706, 9.619], [3.749, 7.364, 7.171], [0.226, 1.27, 6.206], [5.464, 4.644, 4.145], [9.6, 9.782, 10.944], [6.072, 3.543, 10.261], [2.848, 4.366, 8.91], [6.774, 5.861, 0.934], [3.745, 8.798, 3.522], [8.603, 9.384, 2.471], [7.019, 9.816, 8.874], [2.587, 0.54, 9.112], [1.244, 3.815, 4.701], [4.358, 9.187, 9.667], [4.135, 4.313, 0.496], [0.958, 10.433, 4.887], [6.834, 5.896, 6.589], [9.154, 8.415, 7.478], [9.513, 2.744, 0.373], [10.793, 10.634, 2.874], [9.626, 6.803, 0.966], [8.718, 3.947, 2.202], [4.009, 7.31, 0.922], [7.569, 3.739, 7.317], [1.266, 5.63, 1.002], [2.506, 6.964, 9.403], [7.719, 9.306, 5.616]]}}, "run_times": ["melt and quenches on learned NEPs in LAMMPS, and an anneal on PET-MAD-S 1.6, 6 runs (100 atoms): 3,503 to 5,813 s each on 4 vCPUs (AMD EPYC).", "r²SCAN+rVV10 relaxation in VASP, 5 runs (100 atoms): 344 to 626 s each on 16 vCPUs (AMD EPYC).", "r²SCAN response to a field in VASP, 2 runs (100 atoms): 1,847 to 2,419 s each on 16 vCPUs (AMD EPYC).", "r²SCAN+rVV10 force constants in VASP, 2 runs (100 atoms): 362 to 799 s each on 16 vCPUs (AMD EPYC).", "r²SCAN+rVV10 elastic constants in VASP, 5 runs (100 atoms): 761 to 1,485 s each on 16 vCPUs (AMD EPYC).", "HSE06 levels in VASP, 3 runs (100 atoms): 82 to 323 s each on 16 vCPUs (AMD EPYC, Intel Xeon).", "r²SCAN optical spectrum in VASP, 3 runs (100 atoms): 497 to 829 s each on 16 vCPUs (AMD EPYC).", "r²SCAN response to a field in VASP, with no result: 63 s on 16 vCPUs (AMD EPYC)."]}